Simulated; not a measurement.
{"series": "The ions of PdCpX, in the gas", "what_changes": "the ligand X", "about": "These values are gathered from the members' own records, and the series may have further members that aren't given here. A pair of members is compared in the methods that have both. The methods disagree on it if two put it in opposite orders, each by more than any stated margin, and it's otherwise too close to tell if one is within that margin. Signs are counted likewise. A percentage is null where the mean size is within the margin. Agreement between methods doesn't show that they're right.", "quantities": [{"quantity": "the vertical ionisation energy, in eV", "methods_and_checks": ["Single points in PySCF, in a triple-zeta basis with diffuse functions (quadruple zeta for CCSD(T)), on ωB97X-D3(BJ) structures, with a shared spin–orbit shift and, unless the value is vertical, zero-point energy. A member may never have been made. The check that follows covers only the members that are marked as within it. On 24 measured vertical ionisation energies of transition metals' compounds (d⁰ and d¹⁰ halides and oxides, metallocenes and two carbonyls), ωB97M-V is off by a mean of 0.22 eV (2.3%), which passes the limit of 5% that was set beforehand, as do its trends."], "members": [{"member": "PdCp2 (X = Cp)", "note": "The methods disagree on the spin of PdCp2: the singlet is lower in B2GP-PLYP-D3(BJ), by up to 0.18 eV. The relaxed PdCp2 is taken as the triplet in every method.", "ωB97M-V": 6.31, "PBE0-D3(BJ)": 6.14, "r²SCAN-D4": 6.02, "B2GP-PLYP-D3(BJ)": 5.84}, {"member": "PdCp(allyl) (X = allyl, allyl)", "ωB97M-V": 7.17, "PBE0-D3(BJ)": 7.06, "r²SCAN-D4": 6.97, "B2GP-PLYP-D3(BJ)": 7.11, "CCSD(T)": 7.24}, {"member": "PdCpH (X = H)", "ωB97M-V": 7.66, "PBE0-D3(BJ)": 7.51, "r²SCAN-D4": 7.39, "B2GP-PLYP-D3(BJ)": 7.59, "CCSD(T)": 7.69}, {"member": "PdCpF (X = F)", "note": "In the reference determinant of CCSD(T), PdCpF⁺ at the neutral's structure is a mixture of spins (⟨S²⟩ is 0.92, against 0.75 for a pure doublet), which makes CCSD(T) and B2GP-PLYP-D3(BJ) less sure. The singlet of PdCpF lies too close to its triplet to be sure of its spin.", "ωB97M-V": 8.28, "PBE0-D3(BJ)": 8.19, "r²SCAN-D4": 8.02, "B2GP-PLYP-D3(BJ)": 8.41, "CCSD(T)": 8.18}, {"member": "PdCp(NH2) (X = NH2, amido)", "note": "In the reference determinant of CCSD(T), PdCp(NH2)⁺ at the neutral's structure is a mixture of spins (⟨S²⟩ is 1.12, against 0.75 for a pure doublet), which makes CCSD(T) less sure.", "ωB97M-V": 7.58, "PBE0-D3(BJ)": 7.36, "r²SCAN-D4": 7.2, "B2GP-PLYP-D3(BJ)": 7.34, "CCSD(T)": 7.6}, {"member": "PdCp(OH) (X = OH, hydroxo)", "note": "The methods disagree on the spin of PdCp(OH): the singlet is lower in B2GP-PLYP-D3(BJ), by up to 0.06 eV. The relaxed PdCp(OH) is taken as the triplet in every method. In the reference determinant of CCSD(T), PdCp(OH)⁺ at the neutral's structure is a mixture of spins (⟨S²⟩ is 0.92, against 0.75 for a pure doublet), which makes CCSD(T) less sure.", "ωB97M-V": 7.78, "PBE0-D3(BJ)": 7.63, "r²SCAN-D4": 7.46, "B2GP-PLYP-D3(BJ)": 7.35, "CCSD(T)": 7.63}], "agreement": {"margin": 0.05, "all methods": {"on_each_member's_sign": {"agree": 6, "disagree": 0}, "on_each_pair's_order": {"agree": 13, "disagree": 1, "too_close_to_tell": 1}}, "PBE0-D3(BJ) against ωB97M-V": {"on_each_member's_sign": {"agree": 6, "disagree": 0}, "on_each_pair's_order": {"agree": 15, "disagree": 0}, "mean_difference": -0.148, "mean_absolute_difference_as_percent_of_the_mean_size": 2.0, "mean_absolute_difference_in_changes_between_members_as_percent_of_their_mean_size": 7.1}, "r²SCAN-D4 against ωB97M-V": {"on_each_member's_sign": {"agree": 6, "disagree": 0}, "on_each_pair's_order": {"agree": 15, "disagree": 0}, "mean_difference": -0.287, "mean_absolute_difference_as_percent_of_the_mean_size": 3.8, "mean_absolute_difference_in_changes_between_members_as_percent_of_their_mean_size": 9.4}, "B2GP-PLYP-D3(BJ) against ωB97M-V": {"on_each_member's_sign": {"agree": 6, "disagree": 0}, "on_each_pair's_order": {"agree": 13, "disagree": 1, "too_close_to_tell": 1}, "mean_difference": -0.19, "mean_absolute_difference_as_percent_of_the_mean_size": 3.1, "mean_absolute_difference_in_changes_between_members_as_percent_of_their_mean_size": 36.4}, "CCSD(T) against ωB97M-V": {"on_each_member's_sign": {"agree": 5, "disagree": 0}, "on_each_pair's_order": {"agree": 8, "disagree": 1, "too_close_to_tell": 1}, "mean_difference": -0.026, "mean_absolute_difference_as_percent_of_the_mean_size": 1.0, "mean_absolute_difference_in_changes_between_members_as_percent_of_their_mean_size": 23.6}}}, {"quantity": "the adiabatic ionisation energy, in eV", "methods_and_checks": ["Single points in PySCF, in a triple-zeta basis with diffuse functions (quadruple zeta for CCSD(T)), on ωB97X-D3(BJ) structures, with a shared spin–orbit shift and, unless the value is vertical, zero-point energy. A member may never have been made. Each ion has the lowest form that any start reached. Other isomers weren't searched for, and may lie lower. The check that follows covers only the members that are marked as within it. On 23 measured adiabatic ionisation energies of transition metals' compounds (small oxides, carbonyls, Cp compounds and three monofluorides), ωB97M-V is off by a mean of 0.22 eV (2.9%), which passes the limit of 5% that was set beforehand, as do its trends."], "members": [{"member": "PdCp2 (X = Cp)", "note": "The methods disagree on the spin of PdCp2: the singlet is lower in B2GP-PLYP-D3(BJ), by up to 0.18 eV. The relaxed PdCp2 is taken as the triplet in every method. PdCp2⁺ keeps 1 imaginary mode, of up to 82i cm⁻¹, which pushing the atoms that way didn't remove.", "ωB97M-V": 6.03, "PBE0-D3(BJ)": 5.9, "r²SCAN-D4": 5.87, "B2GP-PLYP-D3(BJ)": 5.63}, {"member": "PdCp(allyl) (X = allyl, allyl)", "ωB97M-V": 6.9, "PBE0-D3(BJ)": 6.81, "r²SCAN-D4": 6.75, "B2GP-PLYP-D3(BJ)": 6.86, "CCSD(T)": 6.98}, {"member": "PdCpH (X = H)", "note": "PdCpH⁺ has 1 stretched or broken Pd–H bond (2.91 Å) and 1 new C–H contact at a bonding distance (1.09 Å). So this value isn't comparable with an intact ion's.", "ωB97M-V": 6.32, "PBE0-D3(BJ)": 6.35, "r²SCAN-D4": 6.53, "B2GP-PLYP-D3(BJ)": 6.59, "CCSD(T)": 6.59}, {"member": "PdCpF (X = F)", "note": "The singlet of PdCpF lies too close to its triplet to be sure of its spin.", "ωB97M-V": 7.91, "PBE0-D3(BJ)": 7.83, "r²SCAN-D4": 7.73, "B2GP-PLYP-D3(BJ)": 7.69, "CCSD(T)": 7.82}, {"member": "PdCp(NH2) (X = NH2, amido)", "note": "In the reference determinant of CCSD(T), PdCp(NH2)⁺ is a mixture of spins (⟨S²⟩ is 0.94, against 0.75 for a pure doublet), which makes CCSD(T) and B2GP-PLYP-D3(BJ) less sure.", "ωB97M-V": 7.14, "PBE0-D3(BJ)": 6.99, "r²SCAN-D4": 6.93, "B2GP-PLYP-D3(BJ)": 7.23, "CCSD(T)": 7.2}, {"member": "PdCp(OH) (X = OH, hydroxo)", "note": "The methods disagree on the spin of PdCp(OH): the singlet is lower in B2GP-PLYP-D3(BJ), by up to 0.06 eV. The relaxed PdCp(OH) is taken as the triplet in every method.", "ωB97M-V": 7.45, "PBE0-D3(BJ)": 7.32, "r²SCAN-D4": 7.22, "B2GP-PLYP-D3(BJ)": 7.12, "CCSD(T)": 7.3}], "agreement": {"margin": 0.05, "all methods": {"on_each_member's_sign": {"agree": 6, "disagree": 0}, "on_each_pair's_order": {"agree": 14, "disagree": 1}}, "PBE0-D3(BJ) against ωB97M-V": {"on_each_member's_sign": {"agree": 6, "disagree": 0}, "on_each_pair's_order": {"agree": 15, "disagree": 0}, "mean_difference": -0.0917, "mean_absolute_difference_as_percent_of_the_mean_size": 1.5, "mean_absolute_difference_in_changes_between_members_as_percent_of_their_mean_size": 8.4}, "r²SCAN-D4 against ωB97M-V": {"on_each_member's_sign": {"agree": 6, "disagree": 0}, "on_each_pair's_order": {"agree": 15, "disagree": 0}, "mean_difference": -0.12, "mean_absolute_difference_as_percent_of_the_mean_size": 2.7, "mean_absolute_difference_in_changes_between_members_as_percent_of_their_mean_size": 18.4}, "B2GP-PLYP-D3(BJ) against ωB97M-V": {"on_each_member's_sign": {"agree": 6, "disagree": 0}, "on_each_pair's_order": {"agree": 14, "disagree": 1}, "mean_difference": -0.105, "mean_absolute_difference_as_percent_of_the_mean_size": 3.2, "mean_absolute_difference_in_changes_between_members_as_percent_of_their_mean_size": 36.8}, "CCSD(T) against ωB97M-V": {"on_each_member's_sign": {"agree": 5, "disagree": 0}, "on_each_pair's_order": {"agree": 10, "disagree": 0}, "mean_difference": 0.034, "mean_absolute_difference_as_percent_of_the_mean_size": 1.8, "mean_absolute_difference_in_changes_between_members_as_percent_of_their_mean_size": 27.1}}}, {"quantity": "the adiabatic electron affinity, in eV", "methods_and_checks": ["Single points in PySCF, in a triple-zeta basis with diffuse functions (quadruple zeta for CCSD(T)), on ωB97X-D3(BJ) structures, with a shared spin–orbit shift and, unless the value is vertical, zero-point energy. A member may never have been made. Each ion has the lowest form that any start reached. Other isomers weren't searched for, and may lie lower. The check that follows covers only the members that are marked as within it. On 36 measured adiabatic electron affinities of transition metals' compounds (mostly oxides and carbonyls, with only two halides), ωB97M-V is off by a mean of 0.20 eV (9.8%), which passes the limit of 12% that was set beforehand, as do its trends."], "members": [{"member": "PdCp2 (X = Cp)", "note": "PdCp2⁻ has 2 stretched or broken Pd–C bonds (3.02, 3.03 Å). So this value isn't comparable with an intact ion's. The methods disagree on the spin of PdCp2: the singlet is lower in B2GP-PLYP-D3(BJ), by up to 0.18 eV. The relaxed PdCp2 is taken as the triplet in every method.", "ωB97M-V": 1.42, "PBE0-D3(BJ)": 1.38, "r²SCAN-D4": 1.36, "B2GP-PLYP-D3(BJ)": 1.37}, {"member": "PdCp(allyl) (X = allyl, allyl)", "note": "PdCp(allyl)⁻ has 1 stretched or broken Pd–C bond (3.14 Å). So this value isn't comparable with an intact ion's.", "ωB97M-V": 0.5, "PBE0-D3(BJ)": 0.47, "r²SCAN-D4": 0.5, "B2GP-PLYP-D3(BJ)": 0.24, "CCSD(T)": 0.32}, {"member": "PdCpH (X = H)", "ωB97M-V": 1.58, "PBE0-D3(BJ)": 1.5, "r²SCAN-D4": 1.49, "B2GP-PLYP-D3(BJ)": 1.37, "CCSD(T)": 1.47}, {"member": "PdCpF (X = F)", "note": "The singlet of PdCpF lies too close to its triplet to be sure of its spin.", "ωB97M-V": 2.15, "PBE0-D3(BJ)": 2.02, "r²SCAN-D4": 1.93, "B2GP-PLYP-D3(BJ)": 2.09, "CCSD(T)": 2.1}, {"member": "PdCp(NH2) (X = NH2, amido)", "note": "PdCp(NH2)⁻ has 1 stretched or broken Pd–C bond (3.04 Å). So this value isn't comparable with an intact ion's.", "ωB97M-V": 1.65, "PBE0-D3(BJ)": 1.57, "r²SCAN-D4": 1.53, "B2GP-PLYP-D3(BJ)": 1.43, "CCSD(T)": 1.49}, {"member": "PdCp(OH) (X = OH, hydroxo)", "note": "The methods disagree on the spin of PdCp(OH): the singlet is lower in B2GP-PLYP-D3(BJ), by up to 0.06 eV. The relaxed PdCp(OH) is taken as the triplet in every method.", "ωB97M-V": 1.9, "PBE0-D3(BJ)": 1.76, "r²SCAN-D4": 1.7, "B2GP-PLYP-D3(BJ)": 1.87, "CCSD(T)": 1.9}], "agreement": {"margin": 0.05, "all methods": {"on_each_member's_sign": {"agree": 6, "disagree": 0}, "on_each_pair's_order": {"agree": 13, "disagree": 0, "too_close_to_tell": 2}}, "PBE0-D3(BJ) against ωB97M-V": {"on_each_member's_sign": {"agree": 6, "disagree": 0}, "on_each_pair's_order": {"agree": 15, "disagree": 0}, "mean_difference": -0.0833, "mean_absolute_difference_as_percent_of_the_mean_size": 5.4, "mean_absolute_difference_in_changes_between_members_as_percent_of_their_mean_size": 8.4}, "r²SCAN-D4 against ωB97M-V": {"on_each_member's_sign": {"agree": 6, "disagree": 0}, "on_each_pair's_order": {"agree": 14, "disagree": 0, "too_close_to_tell": 1}, "mean_difference": -0.115, "mean_absolute_difference_as_percent_of_the_mean_size": 7.5, "mean_absolute_difference_in_changes_between_members_as_percent_of_their_mean_size": 15.9}, "B2GP-PLYP-D3(BJ) against ωB97M-V": {"on_each_member's_sign": {"agree": 6, "disagree": 0}, "on_each_pair's_order": {"agree": 14, "disagree": 0, "too_close_to_tell": 1}, "mean_difference": -0.138, "mean_absolute_difference_as_percent_of_the_mean_size": 9.0, "mean_absolute_difference_in_changes_between_members_as_percent_of_their_mean_size": 18.5}, "CCSD(T) against ωB97M-V": {"on_each_member's_sign": {"agree": 5, "disagree": 0}, "on_each_pair's_order": {"agree": 9, "disagree": 0, "too_close_to_tell": 1}, "mean_difference": -0.1, "mean_absolute_difference_as_percent_of_the_mean_size": 6.4, "mean_absolute_difference_in_changes_between_members_as_percent_of_their_mean_size": 13.0}}}, {"quantity": "the peak of the total cross section for ionisation by electrons, in Å²", "methods_and_checks": ["The binary-encounter-Bethe (BEB) model, on PySCF's Hartree–Fock orbitals with its threshold moved to DFT's ionisation energy, or on G₀W₀'s levels from ωB97X-D3(BJ). Both have core potentials beyond Ne. On 1 measured peak cross section of a transition metal's compound, BEB on Hartree–Fock's levels is off by 0.30 Å² (2.0%), but that is too few to judge."], "members": [{"member": "PdCp2 (X = Cp)", "note": "The methods disagree on the spin of PdCp2: the singlet is lower in B2GP-PLYP-D3(BJ), by up to 0.18 eV. The relaxed PdCp2 is taken as the triplet in every method.", "BEB on Hartree–Fock's levels": 27.1, "BEB on G₀W₀'s levels": 32.2}, {"member": "PdCp(allyl) (X = allyl, allyl)", "BEB on Hartree–Fock's levels": 23.7, "BEB on G₀W₀'s levels": 27.9}, {"member": "PdCpH (X = H)", "BEB on Hartree–Fock's levels": 16.7, "BEB on G₀W₀'s levels": 19.6}, {"member": "PdCpF (X = F)", "note": "The singlet of PdCpF lies too close to its triplet to be sure of its spin.", "BEB on Hartree–Fock's levels": 15.4, "BEB on G₀W₀'s levels": 18.6}, {"member": "PdCp(NH2) (X = NH2, amido)", "BEB on Hartree–Fock's levels": 18.6, "BEB on G₀W₀'s levels": 22.3}, {"member": "PdCp(OH) (X = OH, hydroxo)", "note": "The methods disagree on the spin of PdCp(OH): the singlet is lower in B2GP-PLYP-D3(BJ), by up to 0.06 eV. The relaxed PdCp(OH) is taken as the triplet in every method.", "BEB on Hartree–Fock's levels": 17.0, "BEB on G₀W₀'s levels": 20.6}], "agreement": {"BEB on G₀W₀'s levels against BEB on Hartree–Fock's levels": {"on_each_member's_sign": {"agree": 6, "disagree": 0}, "on_each_pair's_order": {"agree": 15, "disagree": 0}, "mean_difference": 3.78, "mean_absolute_difference_as_percent_of_the_mean_size": 19.2, "mean_absolute_difference_in_changes_between_members_as_percent_of_their_mean_size": 17.4}}}, {"quantity": "the mean static electronic polarisability, in Å³", "methods_and_checks": ["ωB97M-V without its VV10 term, in PySCF, with all electrons in x2c-TZVPPall and diffuse functions. The polarisability is the electronic part alone, from the dipole in small static fields. The check that follows covers only the members that are marked as within it. On 16 measured polarisabilities (of hydrides, halides, three metallocenes and OsO4), ωB97M-V is off by a mean of 0.31 Å³ (3.6%), which passes the limit of 6% that was set beforehand, as do its trends."], "members": [{"member": "PdCp2 (X = Cp)", "note": "The methods disagree on the spin of PdCp2: the singlet is lower in B2GP-PLYP-D3(BJ), by up to 0.18 eV. The relaxed PdCp2 is taken as the triplet in every method.", "ωB97M-V": 22.6}, {"member": "PdCp(allyl) (X = allyl, allyl)", "ωB97M-V": 18.9}, {"member": "PdCpH (X = H)", "ωB97M-V": 13.7}, {"member": "PdCpF (X = F)", "note": "The singlet of PdCpF lies too close to its triplet to be sure of its spin.", "ωB97M-V": 12.6}, {"member": "PdCp(NH2) (X = NH2, amido)", "ωB97M-V": 15.7}, {"member": "PdCp(OH) (X = OH, hydroxo)", "note": "The methods disagree on the spin of PdCp(OH): the singlet is lower in B2GP-PLYP-D3(BJ), by up to 0.06 eV. The relaxed PdCp(OH) is taken as the triplet in every method.", "ωB97M-V": 14.5}]}]}